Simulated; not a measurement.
{"formula": "Sr2Mg5Zn3", "space_group": "Cmc2_1", "property": "relaxed structure and formation energy", "method": {"name": "r²SCAN", "program": "dft", "known_error": "On alloys and other crystals with few anions or none in our tests, it missed measured formation enthalpies by 0.05 eV per atom and volumes by 1.5% on average. Its competing phases and elements may have used any of our builds. Put on one zero, their energies agreed within 0.13 meV per atom in nine of ten, but about one magnetic run in fifty ended in another state."}, "notes": ["A learned potential took the relaxation's first steps, and DFT finished it. No distortion of lower symmetry was looked for, except any that an order of spins or orbitals brings, so the crystal may be unstable against one.", "The hull is built from a list of measured and predicted phases of these elements, in the same method. Most of those were relaxed by a learned potential and then loosely by DFT, which in a few left the potential's cell as it was.", "The states at the Fermi level are averaged over about 0.1 eV.", "A label such as Sr1 counts that element's sites, in the structure's order.", "The formation energy is relative to fcc Sr (ferromagnetic in r²SCAN, unlike the real metal; the moments lower that metal by about 8 meV per Sr atom), hcp Mg and hcp Zn.", "Our list of phases has no other structure of this formula, so none was compared."], "structure": {"cell": {"a": 4.649, "b": 28.032, "c": 7.593}, "sites": [["Sr", "4a", 0, 0.0223, 0], ["Sr", "4a", 0, 0.3226, 0.0582], ["Mg", "4a", 0, 0.0988, 0.3692], ["Mg", "4a", 0, 0.2094, 0.2504], ["Mg", "4a", 0, 0.2094, 0.8668], ["Mg", "4a", 0, 0.3686, 0.5393], ["Mg", "4a", 0, 0.4412, 0.1739], ["Zn", "4a", 0, 0.1148, 0.7503], ["Zn", "4a", 0, 0.2667, 0.5592], ["Zn", "4a", 0, 0.4529, 0.795]], "relaxed_in": "r²SCAN", "before_relaxation": {"source": "a calculated one from the Alexandria database", "space_group": "Cmc2_1", "cell": {"a": 4.614, "b": 28.3, "c": 7.716}, "sites": [["Sr", "4a", 0, 0.0225, 0], ["Sr", "4a", 0, 0.3225, 0.0543], ["Mg", "4a", 0, 0.0989, 0.3661], ["Mg", "4a", 0, 0.2078, 0.2419], ["Mg", "4a", 0, 0.2106, 0.8595], ["Mg", "4a", 0, 0.3683, 0.5376], ["Mg", "4a", 0, 0.4416, 0.1726], ["Zn", "4a", 0, 0.1154, 0.7525], ["Zn", "4a", 0, 0.2655, 0.55], ["Zn", "4a", 0, 0.4549, 0.7947]]}}, "values": {"formation_energy_eV_per_atom": -0.103, "energy_above_hull_meV_per_atom": 51, "cohesive_energy_eV_per_atom": 1.76, "band_gap_eV": 0.0, "states_at_fermi_level_per_eV_per_atom": 0.59, "unenhanced_sommerfeld_coefficient_mJ_per_K2_per_mol_of_atoms": 1.4, "density_g_per_cm3": 3.31, "volume_Å3_per_atom": 24.74, "magnetic_order": "none", "dimensions_of_bonding": 3, "is_polar": true, "nearest_neighbours_Å": {"Mg–Zn": 2.8, "Sr–Zn": 3.21}, "neighbours": {"Sr1": "5 Zn (1 at 3.21, 2 at 3.30 and 2 at 3.41 Å), 8 Mg at 3.51 to 3.85 Å and 2 Sr at 4.00 Å", "Sr2": "4 Zn (2 at 3.26 and 2 at 3.42 Å) and 11 Mg at 3.42 to 4.15 Å [3 more Zn at 4.10 to 4.16 Å]", "Mg1": "3 Zn (2 at 2.80 and 1 at 2.93 Å), 5 Mg (1 at 3.23, 2 at 3.47 and 2 at 3.54 Å) and 4 Sr (2 at 3.51, 1 at 3.53 and 1 at 3.54 Å)", "Mg2": "3 Zn (2 at 2.82 and 1 at 2.84 Å), 6 Mg at 2.91 to 3.57 Å and 3 Sr (2 at 3.42 and 1 at 3.49 Å)", "Mg3": "4 Zn (1 at 2.80 and 3 at 2.83 Å), 5 Mg (1 at 2.91, 2 at 3.37 and 2 at 3.45 Å) and 3 Sr (2 at 3.42 and 1 at 3.49 Å)", "Mg4": "4 Zn (1 at 2.86, 1 at 3.06 and 2 at 3.23 Å), 7 Mg at 3.44 to 3.57 Å and 4 Sr (2 at 3.85, 1 at 3.87 and 1 at 4.15 Å)", "Mg5": "4 Zn (2 at 2.86, 1 at 2.90 and 1 at 3.11 Å), 5 Sr (1 at 3.44, 2 at 3.51 and 2 at 3.55 Å) and 3 Mg (1 at 3.44 and 2 at 3.47 Å)", "Zn1": "6 Mg at 2.80 to 3.23 Å and 3 Sr (1 at 3.21 and 2 at 3.26 Å)", "Zn2": "7 Mg at 2.82 to 2.86 Å and 2 Sr at 3.42 Å", "Zn3": "5 Mg at 2.80 to 3.11 Å and 4 Sr (2 at 3.30 and 2 at 3.41 Å)"}, "lowest_mixture_of_other_formulas": [{"formula": "SrMg2Zn", "space_group": "Cmcm", "share_of_atoms": 0.648, "formation_energy_eV_per_atom": -0.156, "structure_is_from": "Alexandria"}, {"formula": "SrMg9Zn2", "space_group": "I4_1/amd", "share_of_atoms": 0.207, "formation_energy_eV_per_atom": -0.096, "structure_is_from": "Alexandria"}, {"formula": "SrMgZn5", "space_group": "Pnma", "share_of_atoms": 0.145, "formation_energy_eV_per_atom": -0.232, "structure_is_by_analogy": true}], "energy_above_that_mixture_meV_per_atom": 51}, "notes_on_the_results": {"notes": ["No lower state came from starting with parallel spins."]}, "run_times": {"relaxation_and_ground_state": ["The learned potential PET-MAD, first guess at the structure, which DFT may not use (20 atoms): 22 s on 4 vCPUs (Intel Xeon).", "r²SCAN single point, 2 runs (20 atoms): 52 s (80 k-points, light settings) and 72 s (20 k-points, spin-polarised) on 4 vCPUs (Intel Xeon).", "r²SCAN single point, 3 runs (20 atoms): from 12 s (80 k-points, spin-polarised, light settings) to 48 s (288 k-points) on 16 vCPUs, summing to 88 s.", "r²SCAN relaxation (20 atoms, 80 k-points, 4 steps): 14 s on 16 vCPUs (AMD EPYC).", "r²SCAN single point with band energies (20 atoms, 120 k-points, bands at 118 k-points): 28 s on 16 vCPUs (AMD EPYC).", "Together these used 44 vCPU-minutes."]}}